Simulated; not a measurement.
{"formula": "Mg", "space_group": "P6_3/mmc", "property": "optical response and colour of a metal", "method": {"name": "r²SCAN", "program": "dft", "known_error": "In our tests on 21 metals, its reflectance near 633 nm missed the measured one by 4 percentage points in the median, but by 19 to 28 in copper, TiN and AuAl₂, and in an earlier test by 38 in VN."}, "notes": ["The spectrum is that of independent particles, without local fields or spin–orbit coupling. The free electrons' damping isn't calculated, but taken as 0.1 eV. The transitions between bands are smeared by 0.1 eV, and their lifetimes, which would smooth peaks and dips, are left out.", "A reflectance is a flat surface's at normal incidence, and the colour is that of its mirror reflection in daylight. They and ε are means over polarisations. The film is free-standing and has that mean ε, and the sunlight is AM1.5G. The sphere is far smaller than the wavelength, and a value for a range is a mean over photon energy.", "The lowest plasmon is taken as the first energy at which ε₁ rises through zero with an ε₂ under 2, or under 5 if that zero is sharp. The strongest peak of energy loss can lie far higher. Over 8 eV ε₁ often grazes zero, so the plasmon can be many eV wide, and another zero could have counted. Its energy hasn't been tested against measurement."], "values": {"unscreened_plasma_energy_of_free_electrons_eV": 7.51, "least_unscreened_plasma_energy_over_polarisations_eV": 7.21, "polarisation_of_plasmon_and_onset": "along c", "lowest_plasmon_eV": 10.82, "interband_onset_eV": null, "reflectance_percent": {"450 nm": 93, "550 nm": 93, "633 nm": 91, "650 nm": 91}, "permittivity_at_633_nm": {"ε1": -31, "ε2": 8.2}, "interband_ε2": {"0.5 eV": 112, "0.75 eV": 168, "1 eV": 50, "1.25 eV": 22, "1.5 eV": 13, "2 eV": 7.0, "3 eV": 1.9, "5 eV": 0.33}, "plasmonic_quality_−ε1/ε2_at_633_nm": 3.7, "colour_CIELAB": {"L*": 97, "a*": -1, "b*": 0, "C*": 1}, "sunlight_absorbed_by_an_opaque_piece_percent": 8, "daylight_through_a_10_nm_film_percent": 26, "width_of_hyperbolic_range_eV": 0.0, "absorption_of_a_small_sphere_in_water_um2_per_um3": {"400 to 700 nm": 3.9, "700 to 1350 nm": 0.8}, "mean_interband_ε2_from_800_to_2500_nm": 76}, "structure": {"cell": {"a": 3.176, "c": 15.579}, "sites": [["Mg", "2b", 0, 0, 0.25], ["Mg", "4f", "1/3", "2/3", 0.0838]], "relaxed_in": "r²SCAN", "starting_structure": "a calculated one from the Alexandria database"}, "ground_state": {"method": "r²SCAN", "program": "dft", "energy_above_hull_meV_per_atom": 14, "magnetic_order": "none"}, "notes_on_the_results": {"notes": ["The free electrons' plasma energy is 7.51 eV (7.2 across c and 8.1 along c). The plasmon is given for light polarised along c, where the crystal conducts best. With the transitions between bands, the lowest plasmon lies at 10.82 eV, where that polarisation's ε₁ rises through zero and ε₂, with the free electrons' part, is 0.05.", "Up to 8 eV, the mean ε₂ of the transitions between bands has a local peak of 196 at 0.7 eV. For light polarised along c, the ε₂ of the transitions between bands is already over 1 at 0.3 eV, the lowest energy that is looked at, so no onset is given. But it falls under 1 higher up. Counting only energies below 5 eV, it stays there longest from 3.53 eV, and that stretch lasts up to 17 eV, as far as is looked. A clear window, in which it stays under 1 just above the plasmon, is looked for only where the plasmon lies under 5 eV.", "The absorption of a small sphere of it in water has no strong, clear peak between 0.5 and 5 eV, but rises to 888 μm² per μm³ by 5 eV. The sphere's plasmon needs ε₁ near −3.5 and a small ε₂.", "The remaining notes are on the crystal's structure and ground state.", "The crystal's relaxation began in space group Cmcm with 6 atoms in the primitive cell, and ended within 0.03 Å of the higher symmetry of space group P6_3/mmc.", "The crystal lies 14 meV per atom above another structure of this formula, a measured one (COD 9012001) in space group P6_3/mmc too but with its atoms arranged differently."]}, "run_times": {"this_property": ["r²SCAN single point with independent-particle optics (6 atoms, 432 k-points, 216-point k-mesh for the optics, 71 bands, k·p interpolation between the k-points): 2.6 min on 4 vCPUs (Intel Xeon)."]}}